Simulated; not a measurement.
{"formula": "WNiP2", "space_group": "P6_3/mmc", "property": "surface energy and work function", "of": {"face": "(1 0 -1 4)", "termination": "P, with P at 0.20 Å and W2Ni2 at 0.43 Å beneath it as cut"}, "method": {"name": "r²SCAN on a slab", "program": "dft", "known_error": "In our r²SCAN tests, work functions were 0.2 eV too low on average and up to 0.7 (37 faces of 16 crystals), and five elements' mean surface energies within 21% of measurement; compounds' are untested."}, "notes": ["The slab has no spin, so any moment that Ni would take up at the face is left out.", "The surface stress is rough: in our test on one face of a metal, it went from 0.8 to 1.9 N/m with the mesh and the thickness.", "The cut breaks 11.2 Ni–P (2.30 Å), 11.2 W–P (2.46 Å), 7.5 W–Ni (2.79 Å) and 7.5 W–W (3.33 Å) bonds per nm², for the two new faces together.", "The slab is bare and stoichiometric. A learned potential (PET-OMat) chose its cut and starting positions, from which r²SCAN relaxed it. A reconstruction may have been missed, and no other thickness was tried.", "The values leave out spin–orbit coupling."], "caution": "The crystal's structure or ground state is in some doubt; see the notes after the results.", "values": {"surface_energy_J_per_m2": 1.62, "work_function_eV": 5.0, "tensile_surface_stress_averaged_over_directions_N_per_m": 4.1, "outer_atoms_move_out_from_slab_middle_A": {"P": 0.02}}, "structure": {"cell": {"a": 3.331, "c": 11.174}, "sites": [["W", "2b", 0, 0, 0.25], ["Ni", "2a", 0, 0, 0], ["P", "4f", "1/3", "2/3", 0.1127]], "relaxed_in": "r²SCAN", "starting_structure": "a calculated one from the Materials Project", "slab": {"atoms": 48, "thickness_A": 12.0, "surface_cell": {"a": 3.33, "b": 16.06, "gamma": 90.0}}}, "ground_state": {"method": "r²SCAN", "program": "dft", "energy_above_hull_meV_per_atom": 0, "magnetic_order": "none"}, "notes_on_the_results": {"notes": ["The remaining notes are on the crystal's structure and ground state.", "Learned potentials relaxed some other structures of this formula and put them higher, and DFT didn't calculate them, so one may still be lower."]}, "run_times": {"this_property": ["The learned potential PET-OMat, first guess at the structure, which DFT may not use (8 atoms): 6 s on 4 vCPUs (Intel Xeon).", "The learned potential PET-OMat, screening and relaxations of candidate slabs, 3 runs (at most 112 atoms): from 18 s (1 face) to 2.9 min (14 faces) on 16 vCPUs, summing to 3.7 min.", "r²SCAN relaxation in a fixed cell, 3 runs (cell with vacuum, 6 steps): from 15 s (16 atoms, 77 k-points) to 68 s (48 atoms, 33 k-points) on 16 vCPUs, summing to 2.1 min.", "r²SCAN relaxation in a fixed cell (8 atoms, 121 k-points, cell with vacuum, 4 steps): 15 s on 4 vCPUs (AMD EPYC).", "r²SCAN single point (48 atoms, 68 k-points, cell with vacuum): 4 s on one H100 GPU.", "r²SCAN single point, 3 runs: from 15 s (16 atoms, 170 k-points, cell with vacuum) to 68 s (8 atoms, 2,244 k-points) on 16 vCPUs, summing to 2.1 min.", "r²SCAN single point, 4 runs: from 15 s (8 atoms, 1,734 k-points) to 1.9 min (16 atoms, 1,020 k-points) on 4 vCPUs, summing to 3.3 min.", "Together these used 2.4 vCPU-hours and 4 s of an H100.", "These runs were for 4 cuts of its faces together."]}}